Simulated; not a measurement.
{"material": "amorphous La₀.₇Al₀.₃O₁.₅ on 4H-SiC", "family": "amorphous insulators on GaN and silicon carbide", "design": {"channel": "4H-SiC", "host": "La", "guest": "Al", "share": 0.3, "nitrogen": 0}, "what": "one periodic stack of amorphous La₀.₇Al₀.₃O₁.₅ and 4H-SiC(0001), with two interfaces", "formula": "Al11La25C120H24O66Si120", "method": "Quenched from the melt with the learned potential PET-MAD, and partly relaxed in r²SCAN with the channel's inner planes held. The barriers use this stack's line-up, HSE06 edges for the channel, and dielectric-dependent PBE0 edges for the vibrating glass. The channel is two mirrored halves, whose backs are capped with hydrogen and face each other across a gap.", "check_against_measurements": {"summary": "Barriers for holes were compared with 18 photoemission values from three groups, mostly of simple oxides on GaN. A change of insulator within one group's values was 0.63 eV off, against 1.03 eV for predicting no change, but among the metal oxides alone it was hardly better than predicting no change. Barriers for electrons failed the same check (1.6 eV off, no better than no change), and oxynitrides, the interface's own dipole and the other properties are unchecked.", "properties": {"barrier for holes": {"bar": "missed, with an error in a change of 0.63 eV, where 0.5 was allowed and predicting no change gives 1.03", "least_change_taken_as_resolved": "0.65 eV"}}, "failed": {"barrier for electrons": "an error in a change of 1.63 eV, against a bar of 0.50 and 1.60 for predicting no change"}}, "known_limit": "Against 12 measured cases on GaN and SiC, ten of this method's conduction edges were within about 0.8 eV, as often high as low. MgO's was about 3 eV too low, and that of an oxide of Al and Ti 1.5 eV too high. So a change in the barrier for electrons between insulators was no better than predicting none.", "caveats": ["By our own rule, a cell is partly crystallised if its cations' strongest Bragg peak is over half a perfect crystal's. Glassy ones have 0.15 to 0.4 of it, and some lie between.", "The hybrid's gaps of these glasses can miss those of real films by about 2 eV either way. Silica's is 9.9 eV against a measured 8.9 (Afanas'ev and Stesmans, 2000), and MgO's barriers on GaN are 2.3 eV for holes and 0.1 for electrons, against a measured 1.2 and 2.8 (Supardan and colleagues, 2019)."], "quench_ps": 13.8, "partly_crystallised": false, "strongest_bragg_peak_of_the_cations": 0.249, "barriers_ev": {"electrons": 0.381, "holes": 1.988}, "r2scan_gap_at_one_k_point_ev": 2.855, "largest_force_left_ev_angstrom": 0.051, "structure_from_learned_potential": {"lattice_angstrom": [[9.228, 5.328, 0.0], [-9.228, 5.328, 0.0], [0.0, 0.0, 45.569]], "sites_fractional": [["Si", 0.0066, 0.4995, 0.6008], ["Si", 0.1656, 0.8282, 0.6014], ["Si", 0.0032, 0.9988, 0.6028], ["Si", 0.1649, 0.3279, 0.6025], ["Si", 0.3377, 0.672, 0.6022], ["Si", 0.3369, 0.1694, 0.6022], ["Si", 0.5008, 0.503, 0.604], ["Si", 0.6682, 0.8377, 0.6024], ["Si", 0.4994, 0.0003, 0.6], ["Si", 0.6697, 0.339, 0.5996], ["Si", 0.8368, 0.6655, 0.6022], ["Si", 0.8348, 0.1683, 0.5992], ["C", 0.1704, 0.6668, 0.5871], ["C", 0.3323, 0.9998, 0.5882], ["C", 0.1687, 0.165, 0.5883], ["C", 0.333, 0.4999, 0.5896], ["C", 0.5027, 0.8358, 0.5874], ["C", 0.5014, 0.3374, 0.5882], ["C", 0.6682, 0.6683, 0.5894], ["C", 0.8368, 0.0011, 0.5882], ["C", 0.6669, 0.1688, 0.5868], ["C", 0.8384, 0.5014, 0.5874], ["C", 0.0008, 0.8327, 0.5881], ["C", 0.0025, 0.3319, 0.5871], ["Si", 0.1675, 0.6667, 0.546], ["Si", 0.3327, 0.9999, 0.5463], ["Si", 0.1669, 0.1662, 0.5465], ["Si", 0.3332, 0.4999, 0.547], ["Si", 0.5003, 0.8334, 0.546], ["Si", 0.4998, 0.3344, 0.5463], ["Si", 0.6666, 0.6668, 0.547], ["Si", 0.8341, 0.9998, 0.5463], ["Si", 0.6665, 0.167, 0.5455], ["Si", 0.8344, 0.5006, 0.546], ["Si", 0.9999, 0.8333, 0.5464], ["Si", 0.0008, 0.3332, 0.5458], ["C", 0.1667, 0.5, 0.5324], ["C", 0.3333, 0.8333, 0.5324], ["C", 0.1667, 1.0, 0.5324], ["C", 0.3333, 0.3333, 0.5324], ["C", 0.5, 0.6667, 0.5324], ["C", 0.5, 0.1667, 0.5324], ["C", 0.6667, 0.5, 0.5324], ["C", 0.8333, 0.8333, 0.5324], ["C", 0.6667, 1.0, 0.5324], ["C", 0.8333, 0.3333, 0.5324], ["C", 0.0, 0.6667, 0.5324], ["C", 0.0, 0.1667, 0.5324], ["Si", 0.1667, 0.5, 0.4909], ["Si", 0.3333, 0.8333, 0.4909], ["Si", 0.1667, 1.0, 0.4909], ["Si", 0.3333, 0.3333, 0.4909], ["Si", 0.5, 0.6667, 0.4909], ["Si", 0.5, 0.1667, 0.4909], ["Si", 0.6667, 0.5, 0.4909], ["Si", 0.8333, 0.8333, 0.4909], ["Si", 0.6667, 1.0, 0.4909], ["Si", 0.8333, 0.3333, 0.4909], ["Si", 0.0, 0.6667, 0.4909], ["Si", 0.0, 0.1667, 0.4909], ["C", 0.1667, 0.6667, 0.477], ["C", 0.3333, 0.0, 0.477], ["C", 0.1667, 0.1667, 0.477], ["C", 0.3333, 0.5, 0.477], ["C", 0.5, 0.8333, 0.477], ["C", 0.5, 0.3333, 0.477], ["C", 0.6667, 0.6667, 0.477], ["C", 0.8333, 0.0, 0.477], ["C", 0.6667, 0.1667, 0.477], ["C", 0.8333, 0.5, 0.477], ["C", 0.0, 0.8333, 0.477], ["C", 0.0, 0.3333, 0.477], ["Si", 0.1667, 0.6667, 0.4356], ["Si", 0.3333, 0.0, 0.4356], ["Si", 0.1667, 0.1667, 0.4356], ["Si", 0.3333, 0.5, 0.4356], ["Si", 0.5, 0.8333, 0.4356], ["Si", 0.5, 0.3333, 0.4356], ["Si", 0.6667, 0.6667, 0.4356], ["Si", 0.8333, 0.0, 0.4356], ["Si", 0.6667, 0.1667, 0.4356], ["Si", 0.8333, 0.5, 0.4356], ["Si", 0.0, 0.8333, 0.4356], ["Si", 0.0, 0.3333, 0.4356], ["C", 1.0, 0.5, 0.4219], ["C", 0.1667, 0.8333, 0.4219], ["C", 0.0, 0.0, 0.4219], ["C", 0.1667, 0.3333, 0.4219], ["C", 0.3333, 0.6667, 0.4219], ["C", 0.3333, 0.1667, 0.4219], ["C", 0.5, 0.5, 0.4219], ["C", 0.6667, 0.8333, 0.4219], ["C", 0.5, 1.0, 0.4219], ["C", 0.6667, 0.3333, 0.4219], ["C", 0.8333, 0.6667, 0.4219], ["C", 0.8333, 0.1667, 0.4219], ["Si", 1.0, 0.5, 0.3804], ["Si", 0.1667, 0.8333, 0.3804], ["Si", 0.0, 0.0, 0.3804], ["Si", 0.1667, 0.3333, 0.3804], ["Si", 0.3333, 0.6667, 0.3804], ["Si", 0.3333, 0.1667, 0.3804], ["Si", 0.5, 0.5, 0.3804], ["Si", 0.6667, 0.8333, 0.3804], ["Si", 0.5, 1.0, 0.3804], ["Si", 0.6667, 0.3333, 0.3804], ["Si", 0.8333, 0.6667, 0.3804], ["Si", 0.8333, 0.1667, 0.3804], ["C", 0.1667, 0.6667, 0.3665], ["C", 0.3333, 0.0, 0.3665], ["C", 0.1667, 0.1667, 0.3665], ["C", 0.3333, 0.5, 0.3665], ["C", 0.5, 0.8333, 0.3665], ["C", 0.5, 0.3333, 0.3665], ["C", 0.6667, 0.6667, 0.3665], ["C", 0.8333, 0.0, 0.3665], ["C", 0.6667, 0.1667, 0.3665], ["C", 0.8333, 0.5, 0.3665], ["C", 0.0, 0.8333, 0.3665], ["C", 0.0, 0.3333, 0.3665], ["H", 0.1667, 0.6667, 0.343], ["H", 0.3333, 0.0, 0.343], ["H", 0.1667, 0.1667, 0.343], ["H", 0.3333, 0.5, 0.343], ["H", 0.5, 0.8333, 0.343], ["H", 0.5, 0.3333, 0.343], ["H", 0.6667, 0.6667, 0.343], ["H", 0.8333, 0.0, 0.343], ["H", 0.6667, 0.1667, 0.343], ["H", 0.8333, 0.5, 0.343], ["H", 0.0, 0.8333, 0.343], ["H", 0.0, 0.3333, 0.343], ["Si", 0.9982, 0.5023, 1.0], ["Si", 0.1691, 0.8345, 0.9989], ["Si", 0.0035, 0.004, 0.0003], ["Si", 0.1665, 0.336, 0.0031], ["Si", 0.3342, 0.6668, 0.9999], ["Si", 0.3358, 0.1692, 0.9984], ["Si", 0.4958, 0.4971, 0.9993], ["Si", 0.6668, 0.8371, 0.0015], ["Si", 0.4998, 0.001, 0.0006], ["Si", 0.666, 0.335, 0.9983], ["Si", 0.8346, 0.6717, 0.9973], ["Si", 0.8339, 0.1684, 0.0023], ["C", 0.1669, 0.6678, 0.0133], ["C", 0.3333, 0.0015, 0.0133], ["C", 0.1692, 0.1684, 0.0138], ["C", 0.3341, 0.5022, 0.0144], ["C", 0.4996, 0.8346, 0.0142], ["C", 0.5004, 0.3338, 0.0133], ["C", 0.6658, 0.6674, 0.0125], ["C", 0.8358, 0.0022, 0.0146], ["C", 0.6666, 0.168, 0.0133], ["C", 0.832, 0.5037, 0.0124], ["C", 0.0023, 0.8356, 0.0124], ["C", 0.998, 0.3355, 0.0151], ["Si", 0.1667, 0.667, 0.055], ["Si", 0.3331, 0.0003, 0.055], ["Si", 0.1675, 0.1665, 0.0554], ["Si", 0.334, 0.5009, 0.0556], ["Si", 0.4996, 0.8334, 0.0556], ["Si", 0.5001, 0.3333, 0.0548], ["Si", 0.6665, 0.6662, 0.0547], ["Si", 0.834, 0.0004, 0.0559], ["Si", 0.6664, 0.1671, 0.0553], ["Si", 0.8327, 0.5009, 0.0545], ["Si", 0.0005, 0.8333, 0.0547], ["Si", 0.9994, 0.3339, 0.0561], ["C", 0.1667, 0.5, 0.0689], ["C", 0.3333, 0.8333, 0.0689], ["C", 0.1667, 1.0, 0.0689], ["C", 0.3333, 0.3333, 0.0689], ["C", 0.5, 0.6667, 0.0689], ["C", 0.5, 0.1667, 0.0689], ["C", 0.6667, 0.5, 0.0689], ["C", 0.8333, 0.8333, 0.0689], ["C", 0.6667, 1.0, 0.0689], ["C", 0.8333, 0.3333, 0.0689], ["C", 0.0, 0.6667, 0.0689], ["C", 0.0, 0.1667, 0.0689], ["Si", 0.1667, 0.5, 0.1105], ["Si", 0.3333, 0.8333, 0.1105], ["Si", 0.1667, 1.0, 0.1105], ["Si", 0.3333, 0.3333, 0.1105], ["Si", 0.5, 0.6667, 0.1105], ["Si", 0.5, 0.1667, 0.1105], ["Si", 0.6667, 0.5, 0.1105], ["Si", 0.8333, 0.8333, 0.1105], ["Si", 0.6667, 1.0, 0.1105], ["Si", 0.8333, 0.3333, 0.1105], ["Si", 0.0, 0.6667, 0.1105], ["Si", 0.0, 0.1667, 0.1105], ["C", 0.1667, 0.6667, 0.1243], ["C", 0.3333, 0.0, 0.1243], ["C", 0.1667, 0.1667, 0.1243], ["C", 0.3333, 0.5, 0.1243], ["C", 0.5, 0.8333, 0.1243], ["C", 0.5, 0.3333, 0.1243], ["C", 0.6667, 0.6667, 0.1243], ["C", 0.8333, 0.0, 0.1243], ["C", 0.6667, 0.1667, 0.1243], ["C", 0.8333, 0.5, 0.1243], ["C", 0.0, 0.8333, 0.1243], ["C", 0.0, 0.3333, 0.1243], ["Si", 0.1667, 0.6667, 0.1658], ["Si", 0.3333, 0.0, 0.1658], ["Si", 0.1667, 0.1667, 0.1658], ["Si", 0.3333, 0.5, 0.1658], ["Si", 0.5, 0.8333, 0.1658], ["Si", 0.5, 0.3333, 0.1658], ["Si", 0.6667, 0.6667, 0.1658], ["Si", 0.8333, 0.0, 0.1658], ["Si", 0.6667, 0.1667, 0.1658], ["Si", 0.8333, 0.5, 0.1658], ["Si", 0.0, 0.8333, 0.1658], ["Si", 0.0, 0.3333, 0.1658], ["C", 1.0, 0.5, 0.1795], ["C", 0.1667, 0.8333, 0.1795], ["C", 0.0, 0.0, 0.1795], ["C", 0.1667, 0.3333, 0.1795], ["C", 0.3333, 0.6667, 0.1795], ["C", 0.3333, 0.1667, 0.1795], ["C", 0.5, 0.5, 0.1795], ["C", 0.6667, 0.8333, 0.1795], ["C", 0.5, 1.0, 0.1795], ["C", 0.6667, 0.3333, 0.1795], ["C", 0.8333, 0.6667, 0.1795], ["C", 0.8333, 0.1667, 0.1795], ["Si", 1.0, 0.5, 0.221], ["Si", 0.1667, 0.8333, 0.221], ["Si", 0.0, 0.0, 0.221], ["Si", 0.1667, 0.3333, 0.221], ["Si", 0.3333, 0.6667, 0.221], ["Si", 0.3333, 0.1667, 0.221], ["Si", 0.5, 0.5, 0.221], ["Si", 0.6667, 0.8333, 0.221], ["Si", 0.5, 1.0, 0.221], ["Si", 0.6667, 0.3333, 0.221], ["Si", 0.8333, 0.6667, 0.221], ["Si", 0.8333, 0.1667, 0.221], ["C", 0.1667, 0.6667, 0.2349], ["C", 0.3333, 0.0, 0.2349], ["C", 0.1667, 0.1667, 0.2349], ["C", 0.3333, 0.5, 0.2349], ["C", 0.5, 0.8333, 0.2349], ["C", 0.5, 0.3333, 0.2349], ["C", 0.6667, 0.6667, 0.2349], ["C", 0.8333, 0.0, 0.2349], ["C", 0.6667, 0.1667, 0.2349], ["C", 0.8333, 0.5, 0.2349], ["C", 0.0, 0.8333, 0.2349], ["C", 0.0, 0.3333, 0.2349], ["H", 0.1667, 0.6667, 0.2583], ["H", 0.3333, 0.0, 0.2583], ["H", 0.1667, 0.1667, 0.2583], ["H", 0.3333, 0.5, 0.2583], ["H", 0.5, 0.8333, 0.2583], ["H", 0.5, 0.3333, 0.2583], ["H", 0.6667, 0.6667, 0.2583], ["H", 0.8333, 0.0, 0.2583], ["H", 0.6667, 0.1667, 0.2583], ["H", 0.8333, 0.5, 0.2583], ["H", 0.0, 0.8333, 0.2583], ["H", 0.0, 0.3333, 0.2583], ["O", 0.1156, 0.0674, 0.8021], ["O", 0.6948, 0.2637, 0.8886], ["Al", 0.1353, 0.7206, 0.8452], ["La", 0.5517, 0.3949, 0.8], ["O", 0.0092, 0.366, 0.6915], ["Al", 0.9839, 0.8862, 0.7282], ["O", 0.1535, 0.3396, 0.9676], ["O", 0.5037, 0.6997, 0.8877], ["O", 0.7757, 0.4444, 0.7583], ["O", 0.0878, 0.3875, 0.8187], ["O", 0.8208, 0.7466, 0.7445], ["La", 0.2645, 0.1737, 0.7533], ["O", 0.4359, 0.6698, 0.7606], ["O", 0.0221, 0.4973, 0.6362], ["La", 0.2063, 0.9836, 0.6705], ["O", 0.849, 0.169, 0.9645], ["O", 0.8198, 0.1718, 0.6358], ["O", 0.9904, 0.554, 0.8593], ["O", 0.6686, 0.8511, 0.6383], ["O", 0.7875, 0.2405, 0.8319], ["La", 0.0373, 0.3221, 0.7375], ["Al", 0.3413, 0.8288, 0.9482], ["O", 0.0392, 0.3044, 0.917], ["La", 0.2596, 0.7687, 0.7482], ["La", 0.7606, 0.8816, 0.8641], ["O", 0.5037, 0.2188, 0.8432], ["O", 0.3725, 0.8718, 0.9114], ["O", 0.7879, 0.889, 0.8053], ["Al", 0.431, 0.8193, 0.8797], ["O", 0.98, 0.829, 0.6922], ["La", 0.6396, 0.6608, 0.9316], ["O", 0.3365, 0.1707, 0.9626], ["O", 0.5008, 0.5044, 0.6406], ["O", 0.4885, 0.9908, 0.9642], ["O", 0.6702, 0.3332, 0.6363], ["La", 0.5142, 0.3413, 0.6756], ["La", 0.683, 0.8864, 0.7502], ["O", 0.8041, 0.1466, 0.7603], ["O", 0.6806, 0.8614, 0.9655], ["O", 0.1062, 0.869, 0.8512], ["La", 0.7239, 0.7259, 0.672], ["O", 0.9684, 0.0971, 0.8551], ["Al", 0.0024, 0.3398, 0.9511], ["Al", 0.6299, 0.1611, 0.8545], ["O", 0.16, 0.8146, 0.6372], ["O", 0.6379, 0.1657, 0.6856], ["La", 0.937, 0.1197, 0.6728], ["La", 0.2283, 0.1215, 0.8513], ["La", 0.2687, 0.3036, 0.9266], ["La", 0.62, 0.1897, 0.7375], ["La", 0.9272, 0.4643, 0.7998], ["O", 0.465, 0.1805, 0.772], ["La", 0.254, 0.5015, 0.67], ["La", 0.0334, 0.8696, 0.9216], ["Al", 0.4409, 0.5168, 0.8732], ["O", 0.5812, 0.9769, 0.8639], ["La", 0.9745, 0.8191, 0.799], ["O", 0.5104, 0.5425, 0.8378], ["Al", 0.6677, 0.1773, 0.6486], ["O", 0.2718, 0.3916, 0.7205], ["O", 0.371, 0.1535, 0.7061], ["O", 0.3518, 0.6902, 0.638], ["O", 0.5174, 0.4481, 0.8998], ["O", 0.7924, 0.57, 0.818], ["O", 0.5499, 0.4844, 0.7441], ["O", 0.1507, 0.3096, 0.6385], ["O", 0.8401, 0.6898, 0.9614], ["O", 0.8307, 0.943, 0.9144], ["Al", 0.7336, 0.5546, 0.7367], ["O", 0.4789, 0.4876, 0.9638], ["O", 0.3282, 0.369, 0.7873], ["O", 0.1839, 0.8334, 0.9621], ["O", 0.1244, 0.7062, 0.8058], ["O", 0.4917, 0.6465, 0.6996], ["O", 0.3424, 0.6806, 0.964], ["O", 0.113, 0.5284, 0.7608], ["O", 0.0065, 0.9977, 0.6392], ["O", 0.2329, 0.7351, 0.6967], ["O", 0.0157, 0.0667, 0.7283], ["O", 0.5117, 0.0173, 0.6364], ["La", 0.9346, 0.1358, 0.8055], ["La", 0.7456, 0.4958, 0.8678], ["O", 0.8413, 0.6552, 0.638], ["O", 0.7385, 0.9335, 0.6976], ["O", 0.2205, 0.0871, 0.9034], ["La", 0.3193, 0.5578, 0.8079], ["Al", 0.8374, 0.0064, 0.9492], ["Al", 0.4312, 0.5455, 0.7336], ["O", 0.7428, 0.5212, 0.6988], ["O", 0.6575, 0.3197, 0.9628], ["O", 0.2965, 0.7232, 0.8539], ["O", 0.5051, 0.9348, 0.7326], ["La", 0.5216, 0.1742, 0.9271], ["O", 0.2588, 0.3784, 0.8738], ["O", 0.9951, 0.0099, 0.9637], ["O", 0.3458, 0.1757, 0.6385], ["La", 0.0091, 0.3403, 0.8694], ["La", 0.4959, 0.8728, 0.6801], ["La", 0.9805, 0.5983, 0.6741], ["O", 0.1199, 0.8909, 0.7509], ["O", 0.9937, 0.486, 0.9643], ["O", 0.8188, 0.7099, 0.8923]]}, "structure_after_r2scan": {"lattice_angstrom": [[9.228, 5.328, 0.0], [-9.228, 5.328, 0.0], [0.0, 0.0, 45.569]], "sites_fractional": [["Si", 0.0051, 0.4979, 0.6012], ["Si", 0.1658, 0.8278, 0.6015], ["Si", 0.0008, 0.9975, 0.6024], ["Si", 0.1642, 0.3262, 0.6021], ["Si", 0.3353, 0.667, 0.6023], ["Si", 0.333, 0.1642, 0.6018], ["Si", 0.4989, 0.4996, 0.6031], ["Si", 0.6676, 0.8365, 0.6025], ["Si", 0.4969, 0.9968, 0.5996], ["Si", 0.6671, 0.335, 0.6003], ["Si", 0.8348, 0.663, 0.6023], ["Si", 0.8335, 0.1673, 0.5989], ["C", 0.1689, 0.665, 0.5874], ["C", 0.3312, 0.9975, 0.5876], ["C", 0.1668, 0.1629, 0.5879], ["C", 0.332, 0.4974, 0.5889], ["C", 0.5008, 0.8324, 0.5876], ["C", 0.4996, 0.3335, 0.5883], ["C", 0.6672, 0.6668, 0.5893], ["C", 0.8351, 0.9998, 0.588], ["C", 0.6649, 0.1663, 0.5867], ["C", 0.8358, 0.4983, 0.5879], ["C", 0.9995, 0.8308, 0.5883], ["C", 0.0014, 0.3312, 0.587], ["Si", 0.1672, 0.6663, 0.5462], ["Si", 0.3324, 0.9994, 0.5461], ["Si", 0.1666, 0.1658, 0.5464], ["Si", 0.333, 0.4994, 0.5469], ["Si", 0.4999, 0.8326, 0.5462], ["Si", 0.4996, 0.3335, 0.5464], ["Si", 0.6666, 0.6667, 0.547], ["Si", 0.8339, 0.9996, 0.5463], ["Si", 0.6661, 0.1668, 0.5456], ["Si", 0.834, 0.4999, 0.5463], ["Si", 0.9998, 0.8329, 0.5466], ["Si", 0.0007, 0.3332, 0.5459], ["C", 0.1667, 0.5, 0.5324], ["C", 0.3333, 0.8333, 0.5324], ["C", 0.1667, 1.0, 0.5324], ["C", 0.3333, 0.3333, 0.5324], ["C", 0.5, 0.6667, 0.5324], ["C", 0.5, 0.1667, 0.5324], ["C", 0.6667, 0.5, 0.5324], ["C", 0.8333, 0.8333, 0.5324], ["C", 0.6667, 1.0, 0.5324], ["C", 0.8333, 0.3333, 0.5324], ["C", 0.0, 0.6667, 0.5324], ["C", 0.0, 0.1667, 0.5324], ["Si", 0.1667, 0.5, 0.4909], ["Si", 0.3333, 0.8333, 0.4909], ["Si", 0.1667, 1.0, 0.4909], ["Si", 0.3333, 0.3333, 0.4909], ["Si", 0.5, 0.6667, 0.4909], ["Si", 0.5, 0.1667, 0.4909], ["Si", 0.6667, 0.5, 0.4909], ["Si", 0.8333, 0.8333, 0.4909], ["Si", 0.6667, 1.0, 0.4909], ["Si", 0.8333, 0.3333, 0.4909], ["Si", 0.0, 0.6667, 0.4909], ["Si", 0.0, 0.1667, 0.4909], ["C", 0.1667, 0.6667, 0.477], ["C", 0.3333, 0.0, 0.477], ["C", 0.1667, 0.1667, 0.477], ["C", 0.3333, 0.5, 0.477], ["C", 0.5, 0.8333, 0.477], ["C", 0.5, 0.3333, 0.477], ["C", 0.6667, 0.6667, 0.477], ["C", 0.8333, 0.0, 0.477], ["C", 0.6667, 0.1667, 0.477], ["C", 0.8333, 0.5, 0.477], ["C", 0.0, 0.8333, 0.477], ["C", 0.0, 0.3333, 0.477], ["Si", 0.1667, 0.6667, 0.4356], ["Si", 0.3333, 0.0, 0.4356], ["Si", 0.1667, 0.1667, 0.4356], ["Si", 0.3333, 0.5, 0.4356], ["Si", 0.5, 0.8333, 0.4356], ["Si", 0.5, 0.3333, 0.4356], ["Si", 0.6667, 0.6667, 0.4356], ["Si", 0.8333, 0.0, 0.4356], ["Si", 0.6667, 0.1667, 0.4356], ["Si", 0.8333, 0.5, 0.4356], ["Si", 0.0, 0.8333, 0.4356], ["Si", 0.0, 0.3333, 0.4356], ["C", 1.0, 0.5, 0.4219], ["C", 0.1667, 0.8333, 0.4219], ["C", 0.0, 0.0, 0.4219], ["C", 0.1667, 0.3333, 0.4219], ["C", 0.3333, 0.6667, 0.4219], ["C", 0.3333, 0.1667, 0.4219], ["C", 0.5, 0.5, 0.4219], ["C", 0.6667, 0.8333, 0.4219], ["C", 0.5, 1.0, 0.4219], ["C", 0.6667, 0.3333, 0.4219], ["C", 0.8333, 0.6667, 0.4219], ["C", 0.8333, 0.1667, 0.4219], ["Si", 1.0, 0.5, 0.3804], ["Si", 0.1667, 0.8333, 0.3804], ["Si", 0.0, 0.0, 0.3804], ["Si", 0.1667, 0.3333, 0.3804], ["Si", 0.3333, 0.6667, 0.3804], ["Si", 0.3333, 0.1667, 0.3804], ["Si", 0.5, 0.5, 0.3804], ["Si", 0.6667, 0.8333, 0.3804], ["Si", 0.5, 1.0, 0.3804], ["Si", 0.6667, 0.3333, 0.3804], ["Si", 0.8333, 0.6667, 0.3804], ["Si", 0.8333, 0.1667, 0.3804], ["C", 0.1667, 0.6667, 0.3665], ["C", 0.3333, 0.0, 0.3665], ["C", 0.1667, 0.1667, 0.3665], ["C", 0.3333, 0.5, 0.3665], ["C", 0.5, 0.8333, 0.3665], ["C", 0.5, 0.3333, 0.3665], ["C", 0.6667, 0.6667, 0.3665], ["C", 0.8333, 0.0, 0.3665], ["C", 0.6667, 0.1667, 0.3665], ["C", 0.8333, 0.5, 0.3665], ["C", 0.0, 0.8333, 0.3665], ["C", 0.0, 0.3333, 0.3665], ["H", 0.1667, 0.6667, 0.343], ["H", 0.3333, 0.0, 0.343], ["H", 0.1667, 0.1667, 0.343], ["H", 0.3333, 0.5, 0.343], ["H", 0.5, 0.8333, 0.343], ["H", 0.5, 0.3333, 0.343], ["H", 0.6667, 0.6667, 0.343], ["H", 0.8333, 0.0, 0.343], ["H", 0.6667, 0.1667, 0.343], ["H", 0.8333, 0.5, 0.343], ["H", 0.0, 0.8333, 0.343], ["H", 0.0, 0.3333, 0.343], ["Si", 0.9977, 0.5017, 0.9998], ["Si", 0.1679, 0.8339, 0.999], ["Si", 0.0028, 0.0034, 0.0004], ["Si", 0.1658, 0.3354, 0.0026], ["Si", 0.333, 0.6665, 0.9998], ["Si", 0.3345, 0.1688, 0.9982], ["Si", 0.4942, 0.4963, 0.9994], ["Si", 0.6653, 0.8361, 0.0014], ["Si", 0.4985, 0.0, 0.0002], ["Si", 0.6654, 0.3345, 0.9983], ["Si", 0.8339, 0.6708, 0.9974], ["Si", 0.833, 0.1676, 0.002], ["C", 0.1658, 0.6672, 0.0133], ["C", 0.3326, 0.0014, 0.0132], ["C", 0.1684, 0.1683, 0.0137], ["C", 0.3326, 0.5016, 0.0143], ["C", 0.4988, 0.8342, 0.0142], ["C", 0.4997, 0.3333, 0.0133], ["C", 0.6649, 0.6668, 0.0125], ["C", 0.8348, 0.0017, 0.0145], ["C", 0.6659, 0.1672, 0.0131], ["C", 0.8316, 0.5028, 0.0124], ["C", 0.0015, 0.8352, 0.0125], ["C", 0.9975, 0.3346, 0.0149], ["Si", 0.1664, 0.6668, 0.0549], ["Si", 0.333, 0.0003, 0.0548], ["Si", 0.1675, 0.1665, 0.0552], ["Si", 0.3336, 0.5007, 0.0555], ["Si", 0.4994, 0.8332, 0.0554], ["Si", 0.4999, 0.3331, 0.0547], ["Si", 0.6662, 0.666, 0.0546], ["Si", 0.8338, 0.0003, 0.0557], ["Si", 0.6662, 0.1667, 0.0551], ["Si", 0.8326, 0.5007, 0.0544], ["Si", 0.0004, 0.8333, 0.0546], ["Si", 0.9992, 0.3336, 0.0558], ["C", 0.1667, 0.5, 0.0689], ["C", 0.3333, 0.8333, 0.0689], ["C", 0.1667, 1.0, 0.0689], ["C", 0.3333, 0.3333, 0.0689], ["C", 0.5, 0.6667, 0.0689], ["C", 0.5, 0.1667, 0.0689], ["C", 0.6667, 0.5, 0.0689], ["C", 0.8333, 0.8333, 0.0689], ["C", 0.6667, 1.0, 0.0689], ["C", 0.8333, 0.3333, 0.0689], ["C", 0.0, 0.6667, 0.0689], ["C", 0.0, 0.1667, 0.0689], ["Si", 0.1667, 0.5, 0.1105], ["Si", 0.3333, 0.8333, 0.1105], ["Si", 0.1667, 1.0, 0.1105], ["Si", 0.3333, 0.3333, 0.1105], ["Si", 0.5, 0.6667, 0.1105], ["Si", 0.5, 0.1667, 0.1105], ["Si", 0.6667, 0.5, 0.1105], ["Si", 0.8333, 0.8333, 0.1105], ["Si", 0.6667, 1.0, 0.1105], ["Si", 0.8333, 0.3333, 0.1105], ["Si", 0.0, 0.6667, 0.1105], ["Si", 0.0, 0.1667, 0.1105], ["C", 0.1667, 0.6667, 0.1243], ["C", 0.3333, 0.0, 0.1243], ["C", 0.1667, 0.1667, 0.1243], ["C", 0.3333, 0.5, 0.1243], ["C", 0.5, 0.8333, 0.1243], ["C", 0.5, 0.3333, 0.1243], ["C", 0.6667, 0.6667, 0.1243], ["C", 0.8333, 0.0, 0.1243], ["C", 0.6667, 0.1667, 0.1243], ["C", 0.8333, 0.5, 0.1243], ["C", 0.0, 0.8333, 0.1243], ["C", 0.0, 0.3333, 0.1243], ["Si", 0.1667, 0.6667, 0.1658], ["Si", 0.3333, 0.0, 0.1658], ["Si", 0.1667, 0.1667, 0.1658], ["Si", 0.3333, 0.5, 0.1658], ["Si", 0.5, 0.8333, 0.1658], ["Si", 0.5, 0.3333, 0.1658], ["Si", 0.6667, 0.6667, 0.1658], ["Si", 0.8333, 0.0, 0.1658], ["Si", 0.6667, 0.1667, 0.1658], ["Si", 0.8333, 0.5, 0.1658], ["Si", 0.0, 0.8333, 0.1658], ["Si", 0.0, 0.3333, 0.1658], ["C", 1.0, 0.5, 0.1795], ["C", 0.1667, 0.8333, 0.1795], ["C", 0.0, 0.0, 0.1795], ["C", 0.1667, 0.3333, 0.1795], ["C", 0.3333, 0.6667, 0.1795], ["C", 0.3333, 0.1667, 0.1795], ["C", 0.5, 0.5, 0.1795], ["C", 0.6667, 0.8333, 0.1795], ["C", 0.5, 1.0, 0.1795], ["C", 0.6667, 0.3333, 0.1795], ["C", 0.8333, 0.6667, 0.1795], ["C", 0.8333, 0.1667, 0.1795], ["Si", 1.0, 0.5, 0.221], ["Si", 0.1667, 0.8333, 0.221], ["Si", 0.0, 0.0, 0.221], ["Si", 0.1667, 0.3333, 0.221], ["Si", 0.3333, 0.6667, 0.221], ["Si", 0.3333, 0.1667, 0.221], ["Si", 0.5, 0.5, 0.221], ["Si", 0.6667, 0.8333, 0.221], ["Si", 0.5, 1.0, 0.221], ["Si", 0.6667, 0.3333, 0.221], ["Si", 0.8333, 0.6667, 0.221], ["Si", 0.8333, 0.1667, 0.221], ["C", 0.1667, 0.6667, 0.2349], ["C", 0.3333, 0.0, 0.2349], ["C", 0.1667, 0.1667, 0.2349], ["C", 0.3333, 0.5, 0.2349], ["C", 0.5, 0.8333, 0.2349], ["C", 0.5, 0.3333, 0.2349], ["C", 0.6667, 0.6667, 0.2349], ["C", 0.8333, 0.0, 0.2349], ["C", 0.6667, 0.1667, 0.2349], ["C", 0.8333, 0.5, 0.2349], ["C", 0.0, 0.8333, 0.2349], ["C", 0.0, 0.3333, 0.2349], ["H", 0.1667, 0.6667, 0.2583], ["H", 0.3333, 0.0, 0.2583], ["H", 0.1667, 0.1667, 0.2583], ["H", 0.3333, 0.5, 0.2583], ["H", 0.5, 0.8333, 0.2583], ["H", 0.5, 0.3333, 0.2583], ["H", 0.6667, 0.6667, 0.2583], ["H", 0.8333, 0.0, 0.2583], ["H", 0.6667, 0.1667, 0.2583], ["H", 0.8333, 0.5, 0.2583], ["H", 0.0, 0.8333, 0.2583], ["H", 0.0, 0.3333, 0.2583], ["O", 0.0741, 0.0546, 0.7973], ["O", 0.6901, 0.2628, 0.8884], ["Al", 0.1353, 0.7195, 0.8415], ["La", 0.5477, 0.3542, 0.8013], ["O", 0.9816, 0.3297, 0.6909], ["Al", 0.9562, 0.8588, 0.727], ["O", 0.1511, 0.3369, 0.9671], ["O", 0.4963, 0.6951, 0.8884], ["O", 0.737, 0.4067, 0.7594], ["O", 0.075, 0.3683, 0.8143], ["O", 0.7957, 0.7197, 0.7449], ["La", 0.2396, 0.1488, 0.7548], ["O", 0.3996, 0.6347, 0.7626], ["O", 0.0193, 0.4957, 0.6368], ["La", 0.1752, 0.9715, 0.6707], ["O", 0.8485, 0.1677, 0.9641], ["O", 0.8171, 0.171, 0.635], ["O", 0.9911, 0.5524, 0.8562], ["O", 0.6714, 0.8514, 0.6387], ["O", 0.7689, 0.2386, 0.8313], ["La", 0.0013, 0.2894, 0.7373], ["Al", 0.3373, 0.8272, 0.948], ["O", 0.0387, 0.3099, 0.916], ["La", 0.2306, 0.7434, 0.749], ["La", 0.7507, 0.8691, 0.8648], ["O", 0.4831, 0.1951, 0.8443], ["O", 0.3594, 0.8638, 0.9108], ["O", 0.7632, 0.8664, 0.8092], ["Al", 0.423, 0.8136, 0.8795], ["O", 0.949, 0.7932, 0.6917], ["La", 0.6392, 0.6572, 0.9327], ["O", 0.3333, 0.17, 0.9621], ["O", 0.4994, 0.4977, 0.6395], ["O", 0.4861, 0.9891, 0.9637], ["O", 0.6633, 0.3237, 0.6374], ["La", 0.489, 0.3246, 0.6741], ["La", 0.6445, 0.849, 0.7498], ["O", 0.7672, 0.1035, 0.7589], ["O", 0.6789, 0.8592, 0.9655], ["O", 0.0995, 0.8657, 0.8453], ["La", 0.6938, 0.6964, 0.6715], ["O", 0.956, 0.0935, 0.8546], ["Al", 0.0014, 0.3393, 0.9507], ["Al", 0.6182, 0.1525, 0.8557], ["O", 0.1662, 0.8206, 0.6373], ["O", 0.6407, 0.1321, 0.6855], ["La", 0.8947, 0.0822, 0.6732], ["La", 0.2113, 0.1214, 0.8467], ["La", 0.263, 0.2985, 0.9261], ["La", 0.5907, 0.1599, 0.7359], ["La", 0.9222, 0.459, 0.7978], ["O", 0.435, 0.1412, 0.7712], ["La", 0.2227, 0.4843, 0.6713], ["La", 0.0316, 0.8708, 0.922], ["Al", 0.4435, 0.5151, 0.8744], ["O", 0.5781, 0.972, 0.8651], ["La", 0.9513, 0.8055, 0.7983], ["O", 0.5344, 0.5431, 0.8414], ["Al", 0.6618, 0.1663, 0.6486], ["O", 0.2391, 0.3579, 0.7267], ["O", 0.3588, 0.1353, 0.7048], ["O", 0.3468, 0.6752, 0.6382], ["O", 0.506, 0.4399, 0.9017], ["O", 0.7873, 0.5595, 0.8164], ["O", 0.5211, 0.4596, 0.7479], ["O", 0.1532, 0.3097, 0.6379], ["O", 0.8385, 0.6879, 0.9616], ["O", 0.8302, 0.9381, 0.915], ["Al", 0.7022, 0.5248, 0.7383], ["O", 0.4763, 0.4868, 0.9639], ["O", 0.323, 0.3225, 0.7993], ["O", 0.1813, 0.8327, 0.9622], ["O", 0.1201, 0.6962, 0.8022], ["O", 0.4598, 0.6034, 0.7004], ["O", 0.3398, 0.6804, 0.9639], ["O", 0.0544, 0.5078, 0.7526], ["O", 0.0002, 0.996, 0.6388], ["O", 0.206, 0.7013, 0.6953], ["O", 0.9985, 0.0416, 0.7226], ["O", 0.5065, 0.0099, 0.6359], ["La", 0.8885, 0.112, 0.8061], ["La", 0.7443, 0.4967, 0.8666], ["O", 0.8348, 0.6492, 0.6381], ["O", 0.7031, 0.8906, 0.6992], ["O", 0.2045, 0.0862, 0.9012], ["La", 0.3198, 0.5245, 0.8127], ["Al", 0.8357, 0.0037, 0.9495], ["Al", 0.4017, 0.5154, 0.7352], ["O", 0.7104, 0.4901, 0.7003], ["O", 0.6585, 0.3209, 0.9627], ["O", 0.2958, 0.7233, 0.8518], ["O", 0.4733, 0.9029, 0.7314], ["La", 0.5214, 0.1763, 0.9276], ["O", 0.2585, 0.3896, 0.869], ["O", 0.9942, 0.009, 0.9638], ["O", 0.3344, 0.1613, 0.638], ["La", 0.0034, 0.3376, 0.8681], ["La", 0.4682, 0.8532, 0.6789], ["La", 0.9536, 0.5745, 0.6754], ["O", 0.0955, 0.8719, 0.7498], ["O", 0.9936, 0.4851, 0.9642], ["O", 0.8183, 0.7043, 0.8926]]}, "definitions": "The barrier for holes is the channel's valence edge less the insulator's, and that for electrons is the insulator's conduction edge less the channel's. By our own rule, the glass's valence edge passes over one filled level for every 20 anions, which in oxides usually puts it 0.2 to 0.7 eV under the highest, and with nitrogen can put it further. Its conduction edge passes over up to as many empty levels that are spread over fewer than ten atoms.", "run_times": ["r²SCAN and HSE06 on the channel's crystal (8 atoms): 8 s on 16 vCPUs (Intel Xeon).", "melt, quench and vibrations of the glass with PET-MAD, 6 runs (100 atoms): 1,392 to 1,941 s each on 4 vCPUs (AMD EPYC).", "r²SCAN relaxation of the glass in the DFT code, 6 runs (100 atoms): 110 to 1,092 s each on 16 vCPUs (AMD EPYC, Intel Xeon).", "levels of the glass in the DFT code, once with HSE06 and twice with dielectric-dependent PBE0, 6 runs (100 atoms): 223 to 820 s each on 16 vCPUs (AMD EPYC, Intel Xeon).", "melt and quench of the insulator on the channel with PET-MAD, 10 runs (270 atoms): 967 to 1,431 s each on 16 vCPUs (AMD EPYC).", "r²SCAN relaxation of the stack in the DFT code, 10 runs (366 atoms): 293 to 808 s each on 16 vCPUs (AMD EPYC, Intel Xeon)."]}